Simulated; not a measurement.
{"material": "amorphous Si₃N₄", "defect": "Ce in place of Si", "method": "These results are calculated by density functional theory, in the hybrid HSE06 unless a key names another functional. The film is modelled by 6 periodic cells, with no surface, which were chosen from 32 for a low energy, a wide gap and few dangling bonds. First learned NEP potentials quenched them from the melt at about 20 K/ps and a chosen density, with springs against gas molecules, and the learned PET-MAD-S 1.6 annealed those. r²SCAN then aged each by keeping whichever of over 100 local disturbances lowered it, and r²SCAN+rVV10 relaxed it to zero stress. Plain r²SCAN then relaxed its atoms once more. Each site is a random Si atom of a cell. The film only relaxes about the defect, and isn't melted or annealed with it, so an impurity that was there during growth may be bonded otherwise. Our plane-wave PAW DFT code relaxed each charge at fixed volume and spin, first in r²SCAN (500 eV) from distorted starts and from the neighbouring charges' structures, and then in HSE06 (450 eV) from the best of those, at Γ. Spin–orbit coupling and zero-point motion are left out. Charged cells have Kumagai and Oba's correction, and vertical levels that of Gake et al., both in our own code, with the film's dielectric constants from perturbation theory in r²SCAN, at Γ in one to three of its cells.", "known_error": "In our tests, mostly on vacancies, H and main-group guests in oxides and nitrides, a site's thermodynamic level in HSE06 moved by 0.05 eV in VASP at the same structures (root mean square), by 0.2 in a cell four times as large, and by 0.2 with 60% more starts, which moved a mean of six sites by 0.1. Most hardly moved, and a few by 1 eV or more. Those starts moved HSE06's vertical levels by 0.4 eV, and formation energies in both HSE06 and r²SCAN by 0.2, apart from two sites in Si₃N₄. Where we compared them, HSE06's gaps of such cells lay from about 1.5 eV under measured ones (SiO₂ and AlN) to about 1 over (Nb₂O₅), so whether a level near an edge is in a real film's gap isn't settled.", "check_against_measurements": "We found no measured level of an identified defect in an amorphous nitride. In HSE06, eleven vertical levels in amorphous oxides were 0.9 eV from measured absorption, photoemission and detrapping energies (root mean square), which misses our bar of 0.6, though an absorption also has the attraction that these leave out. The error in a change was 1.2 eV, against 2.1 for predicting none. HSE06's thermodynamic levels in two silicate glasses failed against redox potentials in melts: under 80% of pairs were in order, and changes were worse than predicting none. A melt compensates each charge and these cells don't, and the errors follow the defect's charge, by about 1 eV for each unit.", "definitions": "A level is the Fermi level at which two relaxed charges are equal in energy, whatever barrier lies between them. A vertical level keeps the atoms of its first charge, and has no attraction between electron and hole. Each method's edges are its own highest filled and lowest empty levels of the same cell with nothing added. They can be tail states, and they and the film's own traps can lie on the miscoordinated atoms that a fast quench leaves. U is the level at which a charge gains an electron less that at which it loses one. It is given only at sites where every carrier is on or beside the defect, and the spin on the Ce changes in both steps with no bond between anions made or broken, so its mean needn't be the difference of the mean levels. A carrier counts as spread if under about half of it lies in a sphere of 15 atoms' volume. So small a cell can't hold a shallow, hydrogen-like state. A state with no unpaired electron is spin-restricted. Each method has its own state of each charge, which is the lowest that it found, except that one with a spread carrier has to be 0.7 eV lower to count, and one with a carrier trapped elsewhere 0.5 eV. Charges that weren't tried can be lower, as the film itself can trap further carriers. A bond is any contact within 0.45 Å of the covalent radii's sum that no third atom bridges at over 80°. Formation energies have the Fermi level at the method's own valence edge, and exchange atoms with fcc Ce and Si. They leave out what the glass itself gained, where undoing the defect shows a gain. If the Ce held all the change, its formal valence would be the charge plus 4. An atom's spin or share is that in its Voronoi cell.", "charges_tried": ["+1", "0", "−1"], "site": "6 of 6", "place_angstrom": [1.24, 7.14, 8.8], "bonds_of_the_Si_that_was_there_in_r2scan": "N at 1.69, N at 1.75, N at 1.75, N at 1.75 Å", "the_host_cells_atoms_by_number_of_bonds_in_r2scan": {"N": {"2": 1, "3": 60, "4": 3}, "Si": {"4": 46, "5": 2}}, "structure_before_relaxing_made_from_the_r2scan_host": {"lattice_angstrom": [[10.866, -0.088, 0.295], [-0.088, 10.494, 0.04], [0.295, 0.04, 10.724]], "positions_angstrom": {"N1": [0.56, 8.47, 8.02], "N2": [6.77, 1.31, 4.65], "N3": [5.46, 4.02, 6.15], "N4": [11.08, 0.32, 6.67], "N5": [6.6, 5.44, 7.87], "N6": [0.58, 2.93, 6.94], "N7": [1.44, 10.17, 0.39], "N8": [7.88, 6.0, 10.3], "N9": [8.5, 2.17, 2.71], "N10": [9.16, 0.1, 4.57], "N11": [7.4, 5.54, 5.11], "N12": [8.8, 4.0, 6.97], "N13": [10.14, 1.67, 0.5], "N14": [2.56, 9.46, 6.2], "N15": [0.53, 8.18, 5.36], "N16": [10.78, 8.97, 2.85], "N17": [2.85, 3.93, 5.92], "N18": [7.27, 5.29, 2.46], "N19": [3.77, 9.6, 8.88], "N20": [6.74, 8.08, 8.52], "N21": [9.9, 2.83, 4.82], "N22": [2.49, 5.02, 10.79], "N23": [3.82, 8.86, 0.98], "N24": [2.73, 0.16, 2.77], "N25": [8.17, 10.1, 2.03], "N26": [4.64, 6.51, 2.17], "N27": [5.17, 9.72, 3.69], "N28": [9.37, 2.07, 8.68], "N29": [5.74, 4.02, 1.01], "N30": [5.74, 1.39, 2.04], "N31": [5.2, 10.49, 7.02], "N32": [3.22, 2.82, 1.86], "N33": [2.08, 2.42, 10.16], "N34": [2.97, 1.57, 7.5], "N35": [4.16, 4.04, 8.75], "N36": [0.48, 3.46, 2.01], "N37": [10.99, 0.88, 2.86], "N38": [0.36, 0.39, 8.91], "N39": [8.87, 3.8, 0.54], "N40": [10.94, 6.4, 10.22], "N41": [3.0, 8.14, 3.52], "N42": [2.31, 6.0, 8.01], "N43": [2.71, 6.46, 5.18], "N44": [4.73, 4.79, 3.91], "N45": [5.19, 7.09, 4.96], "N46": [8.89, 6.88, 6.83], "N47": [2.33, 7.55, 10.11], "N48": [9.02, 7.32, 1.6], "N49": [9.65, 6.61, 4.09], "N50": [7.03, 9.1, 5.88], "N51": [7.68, 1.71, 10.8], "N52": [6.64, 2.66, 8.36], "N53": [9.05, 9.47, 7.54], "N54": [0.88, 6.53, 1.98], "N55": [0.31, 5.39, 5.89], "N56": [9.08, 8.6, 9.98], "N57": [6.46, 8.27, 0.68], "N58": [6.57, 10.36, 9.38], "N59": [4.82, 1.87, 10.21], "N60": [4.96, 6.52, 9.99], "N61": [7.26, 7.85, 3.43], "N62": [4.25, 1.96, 4.33], "N63": [1.7, 2.18, 4.42], "N64": [8.2, 1.24, 6.52], "Si65": [0.89, 9.34, 6.56], "Si66": [2.95, 9.13, 10.43], "Si67": [10.32, 6.74, 5.67], "Si68": [1.88, 3.47, 0.88], "Si69": [6.73, 0.32, 6.06], "Si70": [2.07, 5.41, 6.33], "Si71": [3.76, 9.37, 2.68], "Si72": [5.75, 5.49, 5.22], "Si73": [10.85, 1.45, 8.01], "Si74": [4.27, 3.53, 5.05], "Si75": [6.41, 1.53, 9.67], "Si76": [9.79, 2.87, 1.7], "Si77": [5.62, 3.99, 7.84], "Si78": [1.17, 6.35, 0.41], "Si79": [3.48, 2.45, 9.13], "Si80": [1.11, 10.22, 2.11], "Si81": [9.62, 10.22, 3.07], "Si82": [3.46, 5.54, 9.41], "Si83": [9.39, 6.96, 10.65], "Si84": [5.44, 9.52, 8.44], "Si85": [6.53, 6.42, 9.26], "Si86": [8.01, 6.3, 3.68], "Si87": [8.48, 1.75, 4.43], "Si88": [5.54, 5.07, 2.37], "Si89": [2.92, 1.78, 3.28], "Si90": [7.44, 4.7, 0.83], "Si91": [7.69, 8.43, 1.91], "Si92": [6.12, 8.46, 4.52], "Si93": [4.84, 7.47, 0.77], "Si94": [11.19, 2.34, 3.77], "Si95": [7.95, 5.44, 6.74], "Si96": [9.18, 2.37, 10.31], "Si97": [10.43, 7.3, 2.68], "Si98": [4.79, 2.54, 1.08], "Si99": [10.35, 3.78, 6.24], "Si100": [3.87, 6.66, 3.83], "Si101": [8.17, 2.56, 7.61], "Si102": [7.41, 8.99, 9.97], "Si103": [7.93, 8.29, 7.11], "Si104": [7.45, 1.14, 1.7], "Si105": [10.16, 9.35, 8.9], "Si106": [2.25, 8.09, 5.03], "Si107": [3.48, 10.44, 7.3], "Si108": [5.49, 0.96, 3.66], "Si109": [2.04, 2.47, 6.17], "Si110": [0.99, 1.05, 10.33], "Si111": [9.46, 0.06, 6.2], "Ce112": [1.24, 7.14, 8.8]}}, "gap_in_hse06_ev": 3.91, "gap_in_r2scan_ev": 3.02, "levels": [{"charges": "+1/0", "above_valence_edge_in_hse06_ev": 0.42, "below_conduction_edge_in_hse06_ev": 3.49, "above_valence_edge_in_r2scan_ev": -0.09, "notes_on_hse06": ["Here a carrier lies mainly on the film's atoms beyond the defect's first neighbours at charge +1, in a trap that the film has anyway or that the defect made."]}, {"charges": "0/−1", "above_valence_edge_in_hse06_ev": 1.86, "below_conduction_edge_in_hse06_ev": 2.05, "above_valence_edge_in_r2scan_ev": 1.65}], "vertical_levels": [{"from_charge": "0", "to_charge": "−1", "above_valence_edge_in_hse06_ev": 2.72, "below_conduction_edge_in_hse06_ev": 1.2}, {"from_charge": "−1", "to_charge": "0", "above_valence_edge_in_hse06_ev": 1.04, "below_conduction_edge_in_hse06_ev": 2.88}], "states_in_hse06": [{"charge": "+1", "unpaired_electrons": 1, "carriers": "some trapped elsewhere in the film", "lowest_of_the_charges_tried_at_fermi_levels": "below 0.42 eV", "formation_energy_in_r2scan_ev": 1.18, "correction_included_in_hse06_ev": 0.54, "bonds_of_the_added_Ce": "N at 2.11, N at 2.12, N at 2.12, N at 2.60, N at 2.75, N at 2.98 Å", "atoms_with_most_spin": [{"atom": "N54", "spin": 0.79, "from_the_added_atom_angstrom": 4.5, "bonds": "Si at 1.70, Si at 1.70 Å"}], "unpaired_electrons_tried_in_either_method": [1], "starts": {"HSE06": 3, "r²SCAN": 14}, "largest_force_ev_per_angstrom": 0.031, "relaxed_positions_of_atoms_that_moved_over_0.15_angstrom": {"N17": [2.9, 3.84, 5.81], "N40": [10.73, 6.23, 10.58], "N42": [2.49, 5.85, 7.84], "N47": [2.38, 7.38, 10.07], "N48": [8.95, 7.4, 1.72], "Si70": [2.22, 5.33, 6.21], "Si83": [9.26, 7.0, 10.82], "Ce112": [0.5, 6.48, 8.28]}}, {"charge": "0", "unpaired_electrons": 0, "lowest_of_the_charges_tried_at_fermi_levels": "above 0.42 eV and below 1.86 eV", "formation_energy_in_r2scan_ev": 1.09, "bonds_of_the_added_Ce": "N at 2.06, N at 2.13, N at 2.13, N at 2.63, N at 2.68, N at 3.04 Å", "unpaired_electrons_tried_in_either_method": [0], "starts": {"HSE06": 1, "r²SCAN": 7}, "largest_force_ev_per_angstrom": 0.03, "relaxed_positions_of_atoms_that_moved_over_0.15_angstrom": {"N17": [2.9, 3.84, 5.78], "N40": [10.74, 6.26, 10.55], "N42": [2.52, 5.85, 7.81], "N43": [2.67, 6.43, 5.02], "N47": [2.39, 7.34, 10.02], "N48": [8.95, 7.39, 1.73], "Si66": [2.89, 8.97, 10.35], "Si70": [2.23, 5.33, 6.19], "Si82": [3.38, 5.71, 9.42], "Si83": [9.26, 7.01, 10.82], "Ce112": [0.54, 6.46, 8.3]}}, {"charge": "−1", "unpaired_electrons": 1, "carriers": "on or beside the defect", "lowest_of_the_charges_tried_at_fermi_levels": "above 1.86 eV", "formation_energy_in_r2scan_ev": 2.74, "correction_included_in_hse06_ev": -0.1, "bonds_of_the_added_Ce": "N at 2.17, N at 2.26, N at 2.27, N at 2.61, N at 2.90, N at 2.94 Å", "atoms_with_most_spin": [{"atom": "Ce112", "spin": 0.98}], "unpaired_electrons_tried_in_either_method": [1], "starts": {"HSE06": 1, "r²SCAN": 8}, "largest_force_ev_per_angstrom": 0.045, "relaxed_positions_of_atoms_that_moved_over_0.15_angstrom": {"N17": [2.91, 3.84, 5.78], "N40": [10.72, 6.22, 10.68], "N42": [2.56, 5.86, 7.8], "N43": [2.67, 6.42, 5.02], "N47": [2.42, 7.34, 10.07], "N48": [8.93, 7.41, 1.76], "N54": [0.97, 6.66, 2.02], "Si66": [2.89, 8.97, 10.36], "Si70": [2.26, 5.35, 6.22], "Si82": [3.34, 5.76, 9.41], "Si83": [9.29, 7.01, 10.86], "Ce112": [0.39, 6.32, 8.28]}}]}